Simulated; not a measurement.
{"formula": "Cd4Te3S", "space_group": "Pmm2", "property": "second-order optical susceptibility", "method": {"name": "r²SCAN perturbation theory to third order, for the electrons at low frequency with the ions held, on the structure from r²SCAN+rVV10", "program": "The DFT code, with our own scripts for the figures over directions", "known_error": "In our tests on CdTe, ZnGeP₂, GaAs and ZnO, whose gaps in r²SCAN are under 1.5 eV, the largest entries were 1.2, 1.2, 1.35 and 3.2 times those measured with infrared light (ZnO's by Zu et al., arXiv:2304.14532), and a smaller entry was far rougher."}, "notes": ["The response has local fields but no excitons, and keeps r²SCAN's own gap, which is about 1.0 eV on its k-mesh, though a mesh can miss the band edges.", "d is half of χ⁽²⁾, in Voigt's notation with x, y and z along a, b and c. Symmetry, and Kleinman's at low frequency, gives the entries that aren't listed, and all change sign in the inverted crystal.", "A powder's d is Kurtz and Perry's root mean square over orientations, which ignores phase matching. The largest d is a size, without its sign.", "A direction in square brackets is a lattice vector's.", "The values leave out spin–orbit coupling.", "The remaining notes are on the crystal's structure and ground state.", "Without spin–orbit coupling, a narrow gap in r²SCAN+rVV10 of a compound of Sb, Te, Hg or Tl can be too wide as well as too narrow.", "With spin–orbit coupling a gap in r²SCAN+rVV10 is usually too narrow, so it needn't be nearer the real one than the gap without."], "caution": "The crystal's structure or ground state is in some doubt; see the notes after the results.", "structure": {"cell": {"a": 4.493, "b": 9.017, "c": 6.305}, "sites": [["Cd", "1a", 0, 0, 0], ["Cd", "1b", 0, 0.5, 0.0561], ["Cd", "2h", 0.5, 0.2697, 0.4989], ["Te", "1c", 0.5, 0, 0.2673], ["Te", "2g", 0, 0.2628, 0.7653], ["S", "1d", 0.5, 0.5, 0.2623]], "relaxed_in": "r²SCAN+rVV10", "starting_structure": "a calculated one, made by putting other elements into a structure from the Materials Project or the Crystallography Open Database and relaxing it with the learned potential PET-OMat"}, "values": {"powder_d_pm_per_V": 42.4, "largest_d_with_pump_and_harmonic_polarised_alike_pm_per_V": 61.4, "light_polarised_for_that_d": "along [011]", "d_pm_per_V": {"d32": -52.9, "d31": 47.1, "d33": -1.8}, "refractive_indices_for_light_polarised": {"along a": 2.676, "along b": 2.681, "along c": 2.662}, "miller_ratio_pm_per_V": 0.183}, "ground_state": {"method": "r²SCAN+rVV10", "program": "dft", "energy_above_hull_meV_per_atom": 21, "magnetic_order": "none"}, "notes_on_the_results": {"notes": ["Miller's ratio is the powder's d over the cube of the mean linear susceptibility. The run bounds its own numerical error at 0.05 pm/V in an entry of d.", "The remaining notes are on the crystal's structure and ground state.", "Another structure of this formula, one from Alexandria in space group Pmn2_1, lies 7 meV per atom below the crystal."]}, "run_times": {"this_property": ["r²SCAN DFPT Raman tensors and χ⁽²⁾ with their ground state (8 atoms, 60 k-points, 385-point k-mesh for the density and further k-points of its own for the field's response): 7.6 min on 16 vCPUs (AMD EPYC)."]}}